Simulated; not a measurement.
{"material": "amorphous Ag₅Se₉₅", "family": "infrared chalcogenide glasses", "design": {"base": "Se", "second": "Ag", "second_percent": 5, "third": null, "third_percent": 0, "fourth": null, "fourth_percent": 0}, "nominal_atomic_percent": {"Ag": 5.0, "Se": 95.0}, "method": "One cell of this glass, which learned potentials quenched from the melt and DFT then relaxed. One cell's values scatter about the glass's. The melts were cooled under a load, which was chosen to bring six trial glasses near their measured densities. So fast a quench leaves more disorder than a real glass has, and the composition may really crystallise or unmix. The cells were relaxed in r²SCAN+rVV10 at one k-point, without spin, first by VASP and then more tightly by our DFT code, which moved this cell's atoms by up to 1.08 Å. The density, the neighbours, the spectrum and HSE06's levels are our DFT code's, of the cells as it left them. The moduli, the formation energy and any dielectric constant are VASP's, of the cells as VASP had left them. A cell counts as relaxed if no force is over 0.15 eV/Å. A learned potential proposes how the ions follow a strain or a field, and directions in which it slides are pinned. That can leave one cell's modulus a fifth too high. The moduli are Voigt's averages, an upper bound. Neighbours are counted within 0.4 Å of the sum of their covalent radii but not across four-membered rings, and their means are over the atoms. The mean bond length averages each kind of bond's median. The formation energy is from the elements' crystals and molecules, whose runs had their own cutoff and k-meshes, with no correction. The electrons' responses are plain r²SCAN's. The spectrum is our DFT code's, of independent electrons on a 2×2×2 mesh, with the empty bands raised by HSE06's shift. Tauc's line is fitted where α is 100,000 to 400,000 per cm. The index is at 1550 nm, from that spectrum alone. The index leaves out the defects' absorption, below the Tauc gap or under 0.25 eV in r²SCAN. From that cut up to the foot of the range of Tauc's fit, or to 0.2 eV above the cut if that is higher, ε₂ is capped by a curve of Tauc's form, (1 − cut/E)², which is scaled to meet the spectrum there, so that ε₂ falls to zero with no step. That shape is a choice. The cut, and the share of ε₂ that the cap keeps, are the whole glass's. A nearly gapless cell's index can be a fifth from the others'. In plain r²SCAN this cell's gap is 0.29 eV at Γ, but 0.17 eV on the spectrum's mesh, so a gap at Γ overstates its band gap.", "check_against_measurements": {"summary": "Against measurements on chalcogenide films and glasses, this method's mean error, and its root-mean-square error in a change, were: density 3% low and 4% (32 cases, and 1 with no value); Young's modulus 14% low and 20% (32 cases); index 7% high and 11% (18 cases); dielectric constant κ 4% high and 24% (8 cases, and 2 with no value); Tauc gap 22% low and 29% (27 cases). Over amorphous materials of all sorts, they were 1% high and 2% for 50 bond lengths, and 1% high and 13% for 53 coordination numbers. Between like materials the Tauc gap did no better than predicting no change. There were too few cases to judge dielectric constant κ. No formation energy or thermal conductivity was compared. The check didn't have the cap on the spectrum, or our DFT code's relaxation, spectra and levels, so the errors with those are untested.", "properties": {"density": {"bar": "met", "least_change_taken_as_resolved": "10%"}, "Young's modulus": {"bar": "missed, with an error in a change of 20%, against a bar of 13% and 44% for predicting no change", "least_change_taken_as_resolved": "22%"}, "refractive index": {"bar": "missed, with an error in a change of 11%, against a bar of 3.5% and 22% for predicting no change", "least_change_taken_as_resolved": "13%"}, "mean bond length": {"bar": "missed, with an error in a change of 2.7% among films, against a bar of 2% and 22% for predicting no change", "least_change_taken_as_resolved": "4%"}, "mean coordination number": {"bar": "missed, with an error in a change of 13% (15% among films), against a bar of 10% and 69% for predicting no change", "least_change_taken_as_resolved": "17%"}}, "failed": {"Tauc gap, between like materials": "an error in a change of 29%, against a bar of 9% and 24% for predicting no change"}}, "atoms_in_the_cell": {"Ag": 4, "Se": 93}, "density_g_per_cm3": 4.533, "youngs_modulus_gpa": null, "mean_coordination": 2.165, "mean_bond_length_angstrom": 2.405, "formation_energy_ev_per_atom": 0.094, "refractive_index": 2.887, "tauc_gap_ev": 1.168, "bulk_modulus_gpa": null, "shear_modulus_gpa": null, "hse06_gap_between_levels_at_gamma_ev": 0.46, "failures": ["It gave no response to a field. As VASP had left it, its gap in r²SCAN is under 0.25 eV, which is too narrow for a finite field."], "structure_from_the_learned_potential": {"cubic_cell_side_angstrom": 14.075, "positions_angstrom": {"Ag": [[3.737, 6.259, 0.086], [6.795, 2.932, 9.917], [7.144, 13.819, 6.885], [10.827, 1.932, 11.373]], "Se": [[12.923, 12.588, 11.434], [9.163, 6.464, 13.171], [4.67, 1.898, 8.639], [3.642, 6.213, 11.251], [9.984, 5.996, 4.092], [3.362, 13.547, 4.837], [2.938, 4.693, 2.918], [11.164, 5.48, 13.872], [2.605, 6.93, 2.35], [10.268, 5.515, 6.377], [0.266, 0.102, 2.59], [4.347, 11.48, 8.066], [6.474, 13.211, 3.047], [3.693, 8.279, 10.189], [2.624, 10.401, 2.657], [11.092, 7.977, 10.655], [2.375, 3.129, 12.187], [8.864, 3.468, 1.279], [8.325, 4.223, 6.893], [13.305, 11.196, 4.578], [5.974, 9.725, 1.403], [5.989, 12.806, 9.03], [4.669, 0.656, 12.24], [5.134, 8.655, 13.532], [8.323, 0.727, 12.822], [11.038, 0.892, 1.145], [6.898, 8.495, 12.023], [4.222, 4.708, 4.855], [9.924, 6.104, 9.923], [1.463, 8.536, 13.619], [3.949, 1.476, 3.835], [0.931, 9.635, 11.571], [12.242, 9.144, 4.844], [2.226, 14.064, 7.986], [9.832, 13.989, 4.083], [9.325, 11.204, 8.691], [0.222, 13.823, 13.016], [9.841, 9.902, 13.765], [12.25, 2.625, 4.551], [7.744, 0.96, 3.827], [3.222, 3.859, 8.408], [4.482, 8.9, 5.584], [6.665, 10.63, 10.845], [5.779, 9.697, 7.319], [11.007, 8.764, 1.486], [8.826, 1.299, 9.868], [0.625, 12.19, 7.982], [3.196, 7.18, 6.647], [9.539, 1.35, 7.566], [6.878, 3.709, 2.431], [6.571, 5.783, 7.25], [1.399, 1.643, 1.21], [1.681, 0.355, 10.168], [2.116, 8.271, 8.404], [8.776, 11.537, 11.04], [12.93, 4.504, 3.423], [3.633, 1.009, 1.551], [0.538, 4.395, 12.9], [5.477, 12.388, 5.007], [5.964, 5.193, 11.03], [8.011, 7.287, 4.404], [0.331, 6.308, 11.539], [3.735, 12.662, 11.627], [9.421, 11.833, 0.846], [8.763, 8.84, 5.952], [9.25, 12.424, 5.738], [0.808, 10.112, 1.22], [6.304, 0.08, 13.819], [13.628, 5.508, 9.438], [4.384, 11.443, 1.476], [11.634, 12.721, 1.143], [8.291, 3.072, 13.11], [8.4, 10.615, 4.397], [13.702, 1.78, 10.096], [12.863, 10.429, 12.275], [2.101, 12.441, 13.324], [12.116, 8.604, 8.619], [6.247, 5.875, 1.549], [12.183, 2.021, 13.515], [0.001, 7.832, 3.808], [14.042, 5.925, 5.064], [8.25, 7.042, 1.261], [13.181, 1.894, 7.858], [0.058, 1.163, 4.649], [5.984, 2.095, 6.733], [11.654, 4.404, 9.992], [2.537, 3.617, 6.266], [11.585, 0.188, 7.575], [12.426, 7.449, 0.22], [1.066, 10.982, 6.069], [6.828, 6.712, 9.367], [4.351, 3.847, 13.245], [11.606, 10.911, 8.605]]}}, "structure_relaxed_by_dft": {"cubic_cell_side_angstrom": 14.175, "positions_angstrom": {"Ag": [[3.747, 6.151, 13.851], [7.187, 3.269, 9.541], [6.723, 0.105, 6.472], [11.138, 2.587, 11.709]], "Se": [[13.2, 12.775, 11.397], [8.962, 6.216, 13.13], [4.119, 1.88, 8.454], [3.749, 6.195, 11.131], [10.324, 6.317, 4.056], [3.659, 13.393, 5.014], [3.069, 4.635, 2.66], [10.933, 5.139, 13.726], [2.639, 6.806, 1.885], [10.556, 5.949, 6.341], [14.169, 0.078, 2.725], [4.33, 11.715, 8.051], [6.722, 13.41, 2.875], [3.748, 8.308, 10.15], [2.553, 10.586, 2.725], [11.452, 8.131, 10.755], [2.77, 2.823, 12.185], [8.916, 3.549, 1.72], [8.708, 4.608, 6.983], [13.301, 11.282, 4.851], [5.844, 9.708, 1.436], [5.843, 13.301, 8.67], [5.122, 0.232, 11.628], [5.037, 8.728, 13.594], [8.192, 0.371, 13.997], [10.91, 0.745, 1.047], [6.784, 8.843, 12.079], [4.06, 4.687, 4.766], [10.145, 6.388, 9.974], [1.071, 8.685, 13.985], [3.956, 1.299, 4.083], [0.809, 9.566, 11.801], [12.199, 9.234, 4.643], [1.478, 13.638, 7.951], [9.947, 0.059, 4.681], [9.148, 10.478, 8.796], [0.319, 13.906, 13.07], [10.026, 9.655, 13.839], [12.258, 2.804, 4.569], [7.848, 0.949, 4.102], [3.052, 3.981, 8.298], [4.507, 9.183, 5.544], [6.766, 11.13, 11.265], [5.844, 9.981, 7.265], [11.306, 8.383, 1.296], [9.1, 1.694, 10.334], [0.369, 11.522, 8.435], [3.388, 7.329, 6.549], [9.723, 1.481, 8.044], [6.897, 3.839, 2.806], [6.896, 6.133, 7.174], [1.255, 1.589, 1.451], [1.783, 0.48, 9.949], [2.205, 8.234, 8.348], [8.995, 11.539, 10.972], [13.118, 4.547, 3.307], [3.478, 0.894, 1.787], [0.887, 3.982, 13.043], [5.877, 12.298, 4.76], [6.104, 5.298, 10.895], [8.315, 7.706, 4.137], [0.507, 5.961, 11.815], [3.715, 12.463, 11.524], [9.543, 11.423, 1.069], [8.598, 8.976, 6.042], [9.308, 12.803, 6.466], [0.744, 10.55, 1.274], [5.805, 0.134, 13.865], [13.84, 5.575, 9.626], [4.386, 11.529, 1.535], [11.551, 12.651, 1.435], [8.375, 2.728, 13.751], [8.986, 11.018, 4.831], [13.97, 1.894, 10.268], [12.886, 10.643, 12.256], [2.304, 12.586, 13.354], [12.468, 8.825, 8.755], [6.113, 5.789, 1.586], [12.408, 1.889, 13.844], [13.97, 7.992, 3.537], [0.109, 6.085, 4.794], [8.056, 6.946, 1.086], [13.321, 2.161, 8.074], [14.011, 1.207, 4.758], [6.12, 2.479, 7.24], [11.761, 4.559, 9.774], [2.199, 3.908, 6.152], [11.78, 0.385, 7.892], [12.456, 7.004, 14.015], [0.929, 10.781, 6.279], [6.96, 6.973, 9.346], [4.724, 3.763, 13.047], [11.385, 10.914, 8.323]]}}, "structure_as_vasp_had_left_it": {"cubic_cell_side_angstrom": 14.151, "positions_angstrom": {"Ag": [[3.703, 6.173, 13.94], [7.088, 3.25, 9.498], [7.106, 0.193, 6.731], [10.861, 1.946, 11.604]], "Se": [[12.92, 12.593, 11.491], [9.012, 6.349, 13.125], [4.159, 1.84, 8.658], [3.669, 6.226, 11.172], [10.292, 6.247, 4.09], [3.407, 13.744, 4.862], [3.076, 4.654, 2.809], [10.976, 5.259, 13.71], [2.705, 6.832, 2.059], [10.464, 5.801, 6.371], [0.209, 0.119, 2.576], [4.508, 11.852, 8.016], [6.587, 13.308, 3.109], [3.706, 8.328, 10.191], [2.636, 10.516, 2.747], [11.254, 8.033, 10.732], [2.555, 2.973, 12.159], [8.886, 3.407, 1.372], [8.526, 4.546, 6.944], [13.295, 11.307, 4.676], [5.915, 9.766, 1.43], [6.025, 13.331, 8.879], [4.804, 0.387, 12.122], [5.062, 8.721, 13.616], [8.334, 0.63, 12.939], [10.886, 0.706, 1.27], [6.777, 8.752, 12.058], [4.145, 4.732, 4.886], [10.014, 6.243, 9.896], [1.204, 8.61, 13.896], [4.021, 1.514, 3.76], [0.795, 9.552, 11.757], [12.257, 9.216, 4.736], [1.902, 13.868, 8.018], [9.944, 14.031, 4.431], [9.223, 10.632, 8.829], [0.145, 13.782, 13.099], [9.968, 9.7, 13.949], [12.403, 2.7, 4.605], [7.869, 0.911, 4.087], [3.016, 3.921, 8.41], [4.53, 9.222, 5.674], [6.702, 10.946, 11.048], [5.881, 9.93, 7.429], [11.319, 8.442, 1.403], [8.945, 1.436, 9.937], [0.541, 11.827, 8.17], [3.343, 7.378, 6.627], [9.79, 1.596, 7.695], [6.913, 3.7, 2.563], [6.793, 6.161, 7.185], [1.388, 1.63, 1.211], [1.666, 0.242, 10.212], [2.141, 8.29, 8.406], [8.911, 11.563, 11.053], [13.055, 4.559, 3.393], [3.63, 0.988, 1.477], [0.714, 4.212, 12.961], [5.52, 12.512, 5.021], [6.005, 5.246, 10.925], [8.312, 7.666, 4.202], [0.376, 6.108, 11.609], [3.687, 12.511, 11.735], [9.554, 11.515, 1.159], [8.7, 8.908, 6.119], [9.268, 12.729, 6.355], [0.779, 10.337, 1.347], [6.336, 13.999, 13.845], [13.677, 5.473, 9.476], [4.394, 11.54, 1.531], [11.646, 12.633, 1.441], [8.232, 2.969, 13.295], [9.049, 10.883, 4.814], [13.819, 1.763, 10.281], [12.786, 10.447, 12.342], [2.075, 12.434, 13.444], [12.408, 8.707, 8.8], [6.163, 5.769, 1.551], [12.16, 1.841, 13.8], [14.045, 7.939, 3.654], [0.101, 6.034, 4.92], [8.097, 6.976, 1.143], [13.379, 2.002, 8.044], [0.117, 1.224, 4.625], [5.945, 2.444, 7.171], [11.649, 4.438, 9.858], [2.302, 3.827, 6.225], [11.767, 0.327, 7.66], [12.466, 7.114, 14.047], [1.029, 10.969, 6.067], [6.888, 6.93, 9.381], [4.564, 3.786, 13.061], [11.48, 10.889, 8.404]]}}, "notes_on_the_results": {"why_null": "Values of youngs_modulus_gpa, bulk_modulus_gpa and shear_modulus_gpa that aren't known to be sound are left out."}, "run_times": ["melt and quench on the learned potential PET-MAD-S 1.6, 6 runs (97 to 101 atoms): 6,574 to 6,935 s each on 4 vCPUs (AMD EPYC).", "r²SCAN+rVV10 relaxation in our DFT code, 6 runs (97 to 101 atoms): 203 to 952 s each on 8 vCPUs (Intel Xeon).", "r²SCAN optical spectrum and HSE06 levels in our DFT code, 6 runs (97 to 101 atoms): 281 to 1,105 s each on 16 vCPUs (Intel Xeon)."]}